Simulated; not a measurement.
{"subject": "A step of wet etching: the Sn–O bond of Sn(OH)₂F–OSn(OH)₃, attacked in water by HF, with 3 further water molecules", "context": "The cluster is a free molecule that stands for one site of SnO₂, with no lattice to hold it. A metal starts with at most four neighbours here, fewer than it has in many solids, and so may react far more easily than its film. Its levels include its uptake of water, which is taken to be fast, so they aren't like for like with a nonmetal's. It can take up only the case's own few waters, which it shares with any second metal, so it may still have too few. The etchant is met in dilute HF. Clusters and etchants are crossed systematically, so this needn't be a workable etch, and one step's rate isn't a film's etch rate.", "cluster_smiles": "[OH][Sn]([OH])([OH])[O:2][Sn:1]([OH])([OH])[F]", "etchant_smiles": "[FH:3]", "numbered_atoms": "1 is the centre, 2 leaves it, and 3 or an atom like it attacks. Protons on N, O, S and halogens are free to move, so the names are of the starting forms.", "total_charge": 0, "method": {"search": "A learned potential (OrbMol-v2), with a correction for the solvent that we fitted to DFT, searched at random for the complexes, intermediates and saddles, with protons passing directly or by way of the other molecules. It kept only paths on which the named etchant breaks the named bond, though a water may bind the centre too, and which leave the cluster's other bonds whole. So an attack by another of the molecules, on another bond or on a capping group may be faster. It also left out structures with a further bridge to a metal, which can be much lower. Most of that search ran on a quicker network that we taught to copy the potential, which then refined the lowest. A second search tried more of the waters on each metal, and other ways of sharing them and their protons, at the minima and saddles of the likelier paths, and a third did so again at those that then seemed to decide the barrier. DFT converged those that seemed clearly lower, and ωB97M-V chose among them. B3LYP-D4 binds each of a metal's ligands about 10 kJ/mol more weakly than ωB97M-V. That, and its liking for H₃O⁺, were then allowed for in choosing those forms, the paths and the side wells. All structures are closed shells, so no path by way of radicals, or of the solid's own electrons and holes, was searched.", "structures_and_vibrations": "B3LYP-D4 in PySCF, in a C-PCM continuum of water with SMD's radii (but at least 2 Å for metals), then converged the lowest candidates, followed each saddle downhill to both its ends by relaxations in short steps, and gave the vibrations, by differences of its forces. Its basis is def2-SVP on H to F, and def2-TZVP on heavier atoms without the main groups' f functions, with diffuse functions on N, chalcogens and halogens. Every structure, vibration and energy here is from DFT or beyond. ", "energies": "Final energies are single points by PySCF, in the def2-TZVPD basis with density fitting, in SMD's continuum of water at 25 °C, with SMD18's radii for Br and I and at least 2 Å for each metal. Elements past Kr have def2's scalar-relativistic core potentials, and there is no other relativity, no spin–orbit coupling and no counterpoise correction. The second continuum is C-PCM, with 1.2 times the van der Waals radii (1.32 Å for H, and at least 2.4 Å for metals) and no surface tensions. The values in a vacuum are on the same structures. There most ions with two or more negative charges don't bind their last electrons, which only the basis holds in. CCSD(T) is a composite estimate of its basis limit in a vacuum, with ωB97M-V's solvation energy added: Hartree–Fock in quadruple zeta, MP2's correlation extrapolated from triple and quadruple zeta (both by PySCF), and Psi4's DLPNO-CCSD(T) less its local MP2 in triple zeta, with its normal cut-offs, but for a tight one on pairs and looser ones on triples. The bases are jun-cc-pV(n+d)Z for H, B to F and Al to Cl, cc-pwCVnZ for the d block, and aug-cc-pwCVnZ less its highest diffuse shell for the heavier p block, with core potentials from Cu on. The d block's outer cores and the heavier p block's d shells are correlated, and other cores are frozen. On 14 small reactions of ours, the local approximation was 0.014 eV (0.6% of their mean size) from canonical CCSD(T) on average, and at most 0.04 eV (3%), and bound every complex a little too weakly.", "charges_and_bond_orders": "Charges, Wiberg's bond orders (both in intrinsic atomic orbitals) and frontier levels are ωB97M-V's in SMD. Atoms are numbered by their lines in that point's own structure, and angles are in degrees.", "free_energies": "A free energy adds to each method's energy the zero-point and thermal terms of a rigid rotor and harmonic oscillator, with Grimme's free-rotor entropy for soft modes, at 1 mol/L. Each state is the lowest arrangement that was found for it, with no symmetry number or entropy of conformers, so values are for one bond. Changes of conformer and of hydrogen bonds, the moves of protons away from an intermediate's centre or within the reactants' and products' complexes, and a metal's uptake of water are all taken to be fast.", "barriers_and_rates": "The barrier is the largest rise in free energy along the path, from the separate reactants, their complex, or any intermediate that is reached before that rise's top. B3LYP-D4, with estimated thermal terms, judges which minima off the path are so reached. But where such a minimum seemed deep enough to raise the barrier, and its way in lay within about 30 kJ/mol of that top, ωB97M-V at 25 °C settles it for all methods. Every method's barrier is along the path that is lowest by ωB97M-V, which needn't be its own lowest. Rates are Eyring's, with no tunnelling or recrossing. The continuum is that of pure water at 25 °C at every temperature, which is a rough stand-in for a hot or concentrated bath, and its own entropy is counted in the energy. Bringing molecules together costs a gas's entropy here, so a barrier from the separate reactants probably grows too fast with temperature, by roughly 15 kJ/mol in 100 K, and these rates give no reliable activation energy."}, "known_errors": "These calculations missed their check against measurements, in every method. On 31 measured rates of molecules in water, ωB97M-V's barriers are 13 kJ/mol (17%) off on average, which is over a hundredfold in rate. It orders 49 of 53 clearly different pairs of molecules' rates rightly, but its differences are about as far off as the measured ones are large. Against 19 etch rates of Si, Ge and their compounds, each taken as one site's barrier, it's 27 kJ/mol (30%) off, and orders only 16 of 21 clear pairs rightly, so it doesn't predict selectivities. Its 22 activation energies are 30 kJ/mol (51%) too low on average. No molecule tested an oxidation, fluoride's attack on Si, or any bond of Si or Ge but Si–O, and nothing tested HfO₂, ZrO₂, a low-k film or any III–V compound but AlN. For metals, ωB97M-V's barriers are 15 kJ/mol (29%) too low on average for eight exchanges on dissolved Al and Ga. Against nine etch rates of metals' oxides they are 44 (54%) too low, and order only 8 of 14 clear pairs rightly. In our own tests, three new searches in place of the one, with an earlier and less thorough way of following them up, moved 102 barriers by 4 kJ/mol (6%) on average, 13 of them by over 10, and by at most 26. Converging and vibrating the structures again in a triple-zeta basis on every atom moved 21 smaller cases' barriers by 1.2 kJ/mol (1.4%) on average, and by at most 4. The forces leave out the grid's response. Adding it, on a finer grid, moved 34 structures' free energies by 0.3 kJ/mol on average (0.4% of a typical barrier), and by at most 3.", "separate_reactants": {"about": "The zero of every level is the cluster alone at 1 mol/L, and the etchant together with its waters at 1 mol/L, each in the continuum. Its metal has taken up no more water there, so the other levels include any that it then binds.", "cluster": {"centre": "Sn6", "centre's_charge": 2.08, "centre's_neighbours": [{"atoms": "Sn6–O5", "group": "O(Sn), which leaves", "length_ang": 1.966, "bond_order": 0.71, "charge": -1.02, "hydrogen_bonds_accepted": 0}, {"atoms": "Sn6–O7", "group": "OH", "length_ang": 1.97, "bond_order": 0.73, "charge": -0.92, "hydrogen_bonds_accepted": 0, "angle_from_the_leaving_atom": 111}, {"atoms": "Sn6–O8", "group": "OH", "length_ang": 1.966, "bond_order": 0.74, "charge": -0.9, "hydrogen_bonds_accepted": 0, "angle_from_the_leaving_atom": 115}, {"atoms": "Sn6–F9", "group": "F", "length_ang": 1.958, "bond_order": 0.55, "charge": -0.64, "hydrogen_bonds_accepted": 0, "angle_from_the_leaving_atom": 106}], "highest_filled_eV": -11.564, "lowest_empty_eV": -0.75}, "etchant_with_its_waters": {"molecules": "HF + 3 H₂O", "highest_filled_eV": -11.694}}, "mechanism": "binding first: the metal takes a new group, beside its waters or in place of one, and the bond breaks afterwards", "lowest_path_found": [{"point": "the reactants' complex", "molecules": "Sn₂H₁₁O₉F + HF", "free_energy_at_25_C_kJ_per_mol": {"ωB97M-V": -85.9, "PBE0-D3(BJ)": -71.7, "r²SCAN-D4": -95.7, "LC-ωPBE-D3(BJ)": -84.2, "ωB97M-V in C-PCM": -96.4}, "energy_without_thermal_terms_by_ωB97M-V_kJ_per_mol": -163.2, "centre": "Sn6", "centre's_charge": 2.03, "centre's_neighbours": [{"atoms": "Sn6–O5", "group": "OH(Sn), which leaves", "length_ang": 2.099, "bond_order": 0.45, "charge": -0.85, "hydrogen_bonds_accepted": 0}, {"atoms": "Sn6–O7", "group": "OH", "length_ang": 2.058, "bond_order": 0.52, "charge": -0.84, "hydrogen_bonds_accepted": 1, "angle_from_the_leaving_atom": 89}, {"atoms": "Sn6–O8", "group": "OH", "length_ang": 2.002, "bond_order": 0.65, "charge": -0.94, "hydrogen_bonds_accepted": 0, "angle_from_the_leaving_atom": 169}, {"atoms": "Sn6–F9", "group": "F", "length_ang": 1.994, "bond_order": 0.48, "charge": -0.67, "hydrogen_bonds_accepted": 0, "angle_from_the_leaving_atom": 89}, {"atoms": "Sn6–O11", "group": "OH₂", "length_ang": 2.159, "bond_order": 0.38, "charge": -0.72, "hydrogen_bonds_accepted": 0, "angle_from_the_leaving_atom": 85}, {"atoms": "Sn6–O13", "group": "OH₂", "length_ang": 2.182, "bond_order": 0.35, "charge": -0.73, "hydrogen_bonds_accepted": 0, "angle_from_the_leaving_atom": 84}]}, {"point": "saddle 1", "what": "Between the two ends of its descents, Sn6–F10 forms, H20 moves from O3 to O11 and H25 moves from F10 to O13.", "unstable_mode_per_cm": "57i", "that_mode_mostly_changes": ["Sn6–F10"], "free_energy_at_25_C_kJ_per_mol": {"ωB97M-V": -69.1, "PBE0-D3(BJ)": -51.3, "r²SCAN-D4": -76.1, "LC-ωPBE-D3(BJ)": -65.9, "ωB97M-V in C-PCM": -75.5}, "energy_without_thermal_terms_by_ωB97M-V_kJ_per_mol": -142.1, "centre": "Sn6", "centre's_charge": 2.02, "centre's_neighbours": [{"atoms": "Sn6–O5", "group": "OH(Sn), which leaves", "length_ang": 2.149, "bond_order": 0.39, "charge": -0.85, "hydrogen_bonds_accepted": 0}, {"atoms": "Sn6–O7", "group": "OH", "length_ang": 1.991, "bond_order": 0.68, "charge": -0.94, "hydrogen_bonds_accepted": 0, "angle_from_the_leaving_atom": 92}, {"atoms": "Sn6–O8", "group": "OH", "length_ang": 1.99, "bond_order": 0.67, "charge": -0.94, "hydrogen_bonds_accepted": 0, "angle_from_the_leaving_atom": 92}, {"atoms": "Sn6–F9", "group": "F", "length_ang": 2.018, "bond_order": 0.46, "charge": -0.68, "hydrogen_bonds_accepted": 0, "angle_from_the_leaving_atom": 174}, {"atoms": "Sn6–F10", "group": "FH", "length_ang": 3.09, "bond_order": 0.04, "charge": -0.58, "hydrogen_bonds_accepted": 1, "angle_from_the_leaving_atom": 78}, {"atoms": "Sn6–O11", "group": "OH", "length_ang": 2.012, "bond_order": 0.59, "charge": -0.86, "hydrogen_bonds_accepted": 1, "angle_from_the_leaving_atom": 85}], "other_changing_bonds": [{"atoms": "O3–H20", "length_ang": 1.033, "bond_order": 0.63}, {"atoms": "F10–H25", "length_ang": 1.048, "bond_order": 0.51}, {"atoms": "O11–H20", "length_ang": 1.493, "bond_order": 0.2}, {"atoms": "O13–H25", "length_ang": 1.332, "bond_order": 0.31}]}, {"point": "intermediate 1", "what": "an intermediate with the bond whole, and a new group other than water on the metal", "molecules": "Sn₂H₁₂O₉F₂", "free_energy_at_25_C_kJ_per_mol": {"ωB97M-V": -134.4, "PBE0-D3(BJ)": -110.3, "r²SCAN-D4": -142.0, "LC-ωPBE-D3(BJ)": -130.3, "ωB97M-V in C-PCM": -144.1}, "energy_without_thermal_terms_by_ωB97M-V_kJ_per_mol": -213.2, "centre": "Sn6", "centre's_charge": 2.04, "centre's_neighbours": [{"atoms": "Sn6–O5", "group": "OH(Sn), which leaves", "length_ang": 2.133, "bond_order": 0.39, "charge": -0.86, "hydrogen_bonds_accepted": 0}, {"atoms": "Sn6–O7", "group": "OH", "length_ang": 2.051, "bond_order": 0.52, "charge": -0.88, "hydrogen_bonds_accepted": 1, "angle_from_the_leaving_atom": 87}, {"atoms": "Sn6–O8", "group": "OH₂", "length_ang": 2.186, "bond_order": 0.35, "charge": -0.73, "hydrogen_bonds_accepted": 0, "angle_from_the_leaving_atom": 85}, {"atoms": "Sn6–F9", "group": "F", "length_ang": 2.004, "bond_order": 0.47, "charge": -0.68, "hydrogen_bonds_accepted": 0, "angle_from_the_leaving_atom": 88}, {"atoms": "Sn6–F10", "group": "F", "length_ang": 2.008, "bond_order": 0.47, "charge": -0.68, "hydrogen_bonds_accepted": 0, "angle_from_the_leaving_atom": 170}, {"atoms": "Sn6–O11", "group": "OH", "length_ang": 2.015, "bond_order": 0.62, "charge": -0.96, "hydrogen_bonds_accepted": 0, "angle_from_the_leaving_atom": 93}]}, {"point": "saddle 2", "what": "Between the two ends of its descents, Sn6–O5 breaks and H14 moves from O8 to O1.", "unstable_mode_per_cm": "57i", "that_mode_mostly_changes": ["O5–Sn6"], "free_energy_at_25_C_kJ_per_mol": {"ωB97M-V": -80.4, "PBE0-D3(BJ)": -59.3, "r²SCAN-D4": -86.1, "LC-ωPBE-D3(BJ)": -74.6, "ωB97M-V in C-PCM": -87.3}, "energy_without_thermal_terms_by_ωB97M-V_kJ_per_mol": -158.8, "centre": "Sn6", "centre's_charge": 2.03, "centre's_neighbours": [{"atoms": "Sn6–O5", "group": "OH(Sn), which leaves", "length_ang": 3.114, "bond_order": 0.05, "charge": -0.89, "hydrogen_bonds_accepted": 1}, {"atoms": "Sn6–O7", "group": "OH", "length_ang": 1.991, "bond_order": 0.67, "charge": -0.94, "hydrogen_bonds_accepted": 0, "angle_from_the_leaving_atom": 170}, {"atoms": "Sn6–O8", "group": "OH", "length_ang": 2.02, "bond_order": 0.58, "charge": -0.86, "hydrogen_bonds_accepted": 1, "angle_from_the_leaving_atom": 75}, {"atoms": "Sn6–F9", "group": "F", "length_ang": 2.019, "bond_order": 0.46, "charge": -0.69, "hydrogen_bonds_accepted": 0, "angle_from_the_leaving_atom": 95}, {"atoms": "Sn6–F10", "group": "F", "length_ang": 2.068, "bond_order": 0.38, "charge": -0.64, "hydrogen_bonds_accepted": 1, "angle_from_the_leaving_atom": 82}, {"atoms": "Sn6–O11", "group": "OH", "length_ang": 1.988, "bond_order": 0.68, "charge": -0.95, "hydrogen_bonds_accepted": 0, "angle_from_the_leaving_atom": 59}], "other_changing_bonds": [{"atoms": "O1–H14", "length_ang": 1.034, "bond_order": 0.63}, {"atoms": "O8–H14", "length_ang": 1.503, "bond_order": 0.2}]}, {"point": "the products' complex", "molecules": "SnH₆O₄F₂ + SnH₆O₅", "free_energy_at_25_C_kJ_per_mol": {"ωB97M-V": -104.0, "PBE0-D3(BJ)": -88.9, "r²SCAN-D4": -113.9, "LC-ωPBE-D3(BJ)": -102.6, "ωB97M-V in C-PCM": -109.3}, "energy_without_thermal_terms_by_ωB97M-V_kJ_per_mol": -182.9, "centre": "Sn6", "centre's_charge": 2.05, "centre's_neighbours": [{"atoms": "Sn6–O5", "group": "OH(Sn), which leaves", "length_ang": 6.137, "bond_order": 0, "charge": -0.95, "hydrogen_bonds_accepted": 0}, {"atoms": "Sn6–O7", "group": "OH₂", "length_ang": 2.173, "bond_order": 0.35, "charge": -0.72, "hydrogen_bonds_accepted": 0}, {"atoms": "Sn6–O8", "group": "OH₂", "length_ang": 2.182, "bond_order": 0.34, "charge": -0.73, "hydrogen_bonds_accepted": 0}, {"atoms": "Sn6–F9", "group": "F", "length_ang": 2.007, "bond_order": 0.47, "charge": -0.68, "hydrogen_bonds_accepted": 0}, {"atoms": "Sn6–F10", "group": "F", "length_ang": 2.006, "bond_order": 0.47, "charge": -0.68, "hydrogen_bonds_accepted": 0}, {"atoms": "Sn6–O11", "group": "OH", "length_ang": 2.008, "bond_order": 0.63, "charge": -0.95, "hydrogen_bonds_accepted": 0}, {"atoms": "Sn6–O13", "group": "OH", "length_ang": 2.027, "bond_order": 0.56, "charge": -0.87, "hydrogen_bonds_accepted": 1}]}], "barrier": {"at_25_C_kJ_per_mol": {"ωB97M-V": 54.0, "PBE0-D3(BJ)": 51.0, "r²SCAN-D4": 56.0, "LC-ωPBE-D3(BJ)": 55.7, "ωB97M-V in C-PCM": 56.8}, "range_over_the_methods_kJ_per_mol": 5.8, "that_range_as_percent_of_ωB97M-V's_barrier": 11, "by_ωB97M-V_it_runs": "from intermediate 1 to saddle 2", "its_parts_by_ωB97M-V_kJ_per_mol": {"energy_in_a_vacuum": 58.4, "the_continuum": -4.0, "zero_point_energy": -0.6, "thermal_enthalpy": -1.3, "minus_T_times_entropy": 1.6}, "the_same_rise_by_the_structures'_B3LYP-D4_kJ_per_mol": 55.0}, "rates": [{"celsius": 25, "barrier_by_ωB97M-V_kJ_per_mol": 54.0, "log10_of_the_rate_per_second_with_1_mol_per_L_of_etchant": {"ωB97M-V": 3.3, "PBE0-D3(BJ)": 3.8, "r²SCAN-D4": 3.0, "LC-ωPBE-D3(BJ)": 3.0, "ωB97M-V in C-PCM": 2.8}}, {"celsius": 80, "barrier_by_ωB97M-V_kJ_per_mol": 54.3, "log10_of_the_rate_per_second_with_1_mol_per_L_of_etchant": {"ωB97M-V": 4.8, "PBE0-D3(BJ)": 5.3, "r²SCAN-D4": 4.5, "LC-ωPBE-D3(BJ)": 4.6, "ωB97M-V in C-PCM": 4.4}}], "another_path": {"mechanism": "binding first: the metal takes a new group, beside its waters or in place of one, and the bond breaks afterwards", "points": ["the reactants' complex", "saddle 1", "intermediate 1", {"point": "saddle 3", "what": "Between the two ends of its descents, H18 moves from O8 to O13 and H21 moves from O13 to O5.", "unstable_mode_per_cm": "628i", "that_mode_mostly_changes": ["O13–H21", "O5–H21"], "free_energy_at_25_C_kJ_per_mol": {"ωB97M-V": -64.4, "PBE0-D3(BJ)": -53.7, "r²SCAN-D4": -81.2, "LC-ωPBE-D3(BJ)": -63.1, "ωB97M-V in C-PCM": -62.7}, "energy_without_thermal_terms_by_ωB97M-V_kJ_per_mol": -142.9, "centre": "Sn6", "centre's_charge": 2.04, "centre's_neighbours": [{"atoms": "Sn6–O5", "group": "OH₂(Sn), which leaves", "length_ang": 2.256, "bond_order": 0.3, "charge": -0.74, "hydrogen_bonds_accepted": 0}, {"atoms": "Sn6–O7", "group": "OH₂", "length_ang": 2.174, "bond_order": 0.36, "charge": -0.72, "hydrogen_bonds_accepted": 0, "angle_from_the_leaving_atom": 85}, {"atoms": "Sn6–O8", "group": "OH", "length_ang": 2.035, "bond_order": 0.58, "charge": -0.9, "hydrogen_bonds_accepted": 1, "angle_from_the_leaving_atom": 89}, {"atoms": "Sn6–F9", "group": "F", "length_ang": 1.999, "bond_order": 0.48, "charge": -0.67, "hydrogen_bonds_accepted": 0, "angle_from_the_leaving_atom": 84}, {"atoms": "Sn6–F10", "group": "F", "length_ang": 1.995, "bond_order": 0.49, "charge": -0.67, "hydrogen_bonds_accepted": 0, "angle_from_the_leaving_atom": 171}, {"atoms": "Sn6–O11", "group": "OH", "length_ang": 2.014, "bond_order": 0.59, "charge": -0.9, "hydrogen_bonds_accepted": 1, "angle_from_the_leaving_atom": 87}], "other_changing_bonds": [{"atoms": "Sn2–O5", "length_ang": 2.388, "bond_order": 0.23}, {"atoms": "O5–H21", "length_ang": 1.204, "bond_order": 0.43}, {"atoms": "O13–H21", "length_ang": 1.223, "bond_order": 0.4}]}, {"point": "intermediate 2", "what": "an intermediate with the bond whole, and a new group other than water on the metal", "molecules": "Sn₂H₁₂O₉F₂", "free_energy_at_25_C_kJ_per_mol": {"ωB97M-V": -84.5, "PBE0-D3(BJ)": -64.4, "r²SCAN-D4": -95.2, "LC-ωPBE-D3(BJ)": -79.9, "ωB97M-V in C-PCM": -84.5}, "energy_without_thermal_terms_by_ωB97M-V_kJ_per_mol": -160.3, "centre": "Sn6", "centre's_charge": 2.04, "centre's_neighbours": [{"atoms": "Sn6–O5", "group": "OH₂(Sn), which leaves", "length_ang": 2.431, "bond_order": 0.19, "charge": -0.67, "hydrogen_bonds_accepted": 0}, {"atoms": "Sn6–O7", "group": "OH", "length_ang": 2.04, "bond_order": 0.54, "charge": -0.86, "hydrogen_bonds_accepted": 1, "angle_from_the_leaving_atom": 82}, {"atoms": "Sn6–O8", "group": "OH", "length_ang": 2.051, "bond_order": 0.52, "charge": -0.87, "hydrogen_bonds_accepted": 1, "angle_from_the_leaving_atom": 84}, {"atoms": "Sn6–F9", "group": "F", "length_ang": 1.998, "bond_order": 0.48, "charge": -0.67, "hydrogen_bonds_accepted": 0, "angle_from_the_leaving_atom": 177}, {"atoms": "Sn6–F10", "group": "F", "length_ang": 2.015, "bond_order": 0.46, "charge": -0.68, "hydrogen_bonds_accepted": 0, "angle_from_the_leaving_atom": 85}, {"atoms": "Sn6–O11", "group": "OH", "length_ang": 2.011, "bond_order": 0.63, "charge": -0.95, "hydrogen_bonds_accepted": 0, "angle_from_the_leaving_atom": 84}]}, {"point": "saddle 4", "what": "Between the two ends of its descents, Sn6–O5 breaks.", "unstable_mode_per_cm": "77i", "that_mode_mostly_changes": ["O5–Sn6"], "free_energy_at_25_C_kJ_per_mol": {"ωB97M-V": -74.6, "PBE0-D3(BJ)": -54.7, "r²SCAN-D4": -82.9, "LC-ωPBE-D3(BJ)": -70.3, "ωB97M-V in C-PCM": -78.5}, "energy_without_thermal_terms_by_ωB97M-V_kJ_per_mol": -154.5, "centre": "Sn6", "centre's_charge": 2.06, "centre's_neighbours": [{"atoms": "Sn6–O5", "group": "OH₂(Sn), which leaves", "length_ang": 2.811, "bond_order": 0.07, "charge": -0.68, "hydrogen_bonds_accepted": 0}, {"atoms": "Sn6–O7", "group": "OH", "length_ang": 2.022, "bond_order": 0.58, "charge": -0.87, "hydrogen_bonds_accepted": 1, "angle_from_the_leaving_atom": 78}, {"atoms": "Sn6–O8", "group": "OH", "length_ang": 2.046, "bond_order": 0.53, "charge": -0.87, "hydrogen_bonds_accepted": 1, "angle_from_the_leaving_atom": 85}, {"atoms": "Sn6–F9", "group": "F", "length_ang": 1.98, "bond_order": 0.52, "charge": -0.66, "hydrogen_bonds_accepted": 0, "angle_from_the_leaving_atom": 175}, {"atoms": "Sn6–F10", "group": "F", "length_ang": 2.013, "bond_order": 0.47, "charge": -0.67, "hydrogen_bonds_accepted": 0, "angle_from_the_leaving_atom": 88}, {"atoms": "Sn6–O11", "group": "OH", "length_ang": 2.01, "bond_order": 0.62, "charge": -0.92, "hydrogen_bonds_accepted": 0, "angle_from_the_leaving_atom": 66}]}, "the products' complex"], "barrier_at_25_C_kJ_per_mol": {"ωB97M-V": 70.0, "PBE0-D3(BJ)": 56.6, "r²SCAN-D4": 60.8, "LC-ωPBE-D3(BJ)": 67.2, "ωB97M-V in C-PCM": 81.4}}, "net_reaction": {"about": "That bond's reaction with the neutral reagent, between separate molecules in the continuum with no explicit water, each at 1 mol/L but for water, which is pure. Against eight measured equilibria, ωB97M-V's net reactions are 28 kJ/mol (109%) too favourable for the four in which HF replaces a borate's OH, and 6 (47%) off on average for the rest. Against the NBS tables (Wagman et al., J. Phys. Chem. Ref. Data 11, Suppl. 2, 1982), ωB97M-V in SMD hydrates a lone HF 14 kJ/mol (43%) too weakly, and a water 4 kJ/mol (16%) too strongly, which by itself makes the side with HF too high.", "smiles": "F + [OH][Sn]([OH])([OH])[O][Sn]([OH])([OH])[F] >> [OH][Sn]([OH])([F])[F] + [OH][Sn]([OH])([OH])[OH]", "free_energy_at_25_C_kJ_per_mol": {"ωB97M-V": -26.4, "PBE0-D3(BJ)": -24.3, "r²SCAN-D4": -27.3, "LC-ωPBE-D3(BJ)": -27.4, "CCSD(T)": -18.9, "ωB97M-V in C-PCM": -19.9}, "energy_without_thermal_terms_by_ωB97M-V_kJ_per_mol": -8.4}, "starts_in_the_search": 11689, "series": ["M(OH)₂F–OM(OH)₃, in which what changes is the element M", "Sn(OH)₂F–OSn(OH)₃ with each etchant"], "structures_ang": {"the separate cluster": ["O -0.708 2.551 1.496", "Sn 0.516 1.326 0.551", "O 2.090 2.367 -0.033", "O 0.858 -0.186 1.799", "O -0.402 0.440 -0.965", "Sn -0.742 -1.487 -1.156", "O -0.110 -2.466 0.432", "O -2.524 -1.957 -1.842", "F 0.331 -2.078 -2.684", "H -0.805 3.397 1.025", "H 2.650 1.856 -0.644", "H 1.758 -0.177 2.167", "H 0.307 -1.806 1.039", "H -3.220 -1.780 -1.185"], "the reactants' complex": ["O 1.380 1.718 -0.009", "Sn 1.815 0.056 -1.076", "O 0.426 -0.381 -2.483", "O 3.067 -1.298 -0.323", "O 0.385 -0.893 0.226", "Sn -1.628 -0.534 0.702", "O -1.200 -0.941 2.674", "O -3.529 0.071 0.868", "F -2.008 -2.459 0.348", "F 1.002 -1.891 2.817", "O -1.867 -0.178 -1.414", "O 3.196 0.860 -2.319", "O -0.982 1.536 0.944", "H 1.736 2.528 -0.410", "H 0.619 0.042 -3.335", "H 3.947 -1.201 -0.724", "H -1.290 -0.159 3.243", "H -3.820 0.046 1.794", "H 0.832 -1.342 0.973", "H -2.305 0.661 -1.639", "H -0.989 -0.224 -1.951", "H 0.055 -1.485 2.837", "H 2.806 1.543 -2.888", "H -1.599 2.196 0.586", "H -0.051 1.729 0.558"], "saddle 1": ["O 0.306 1.776 2.312", "Sn 1.269 0.589 0.670", "O 1.867 -0.706 -0.953", "O 1.753 2.318 -0.234", "O -0.661 0.654 -0.207", "Sn -1.956 -0.573 -1.406", "O -3.140 -0.938 0.152", "O -2.581 0.998 -2.455", "F -3.005 -1.817 -2.599", "F -0.972 -2.581 0.726", "O -0.258 -1.376 -2.124", "O 3.029 0.424 1.634", "O 0.575 -1.052 1.689", "H 0.725 2.635 2.498", "H 2.481 -0.294 -1.585", "H 1.051 2.596 -0.844", "H -2.660 -1.560 0.730", "H -2.183 1.820 -2.125", "H -1.176 1.377 0.190", "H 1.052 -1.044 -1.490", "H -0.380 -2.281 -2.457", "H 0.234 1.313 3.166", "H 3.615 1.166 1.416", "H 1.288 -1.522 2.152", "H -0.274 -1.922 1.145"], "intermediate 1": ["O -0.327 -0.994 -2.849", "Sn -0.420 -1.337 -0.868", "O -0.406 -3.342 -1.064", "O -0.813 -1.500 1.127", "O -0.423 0.751 -0.485", "Sn 0.518 2.047 0.923", "O 2.224 0.942 0.647", "O -0.062 0.552 2.408", "F -1.274 2.871 1.275", "F 1.289 3.052 2.482", "O 0.893 3.448 -0.476", "O 1.727 -1.213 -0.565", "O -2.652 -1.218 -1.078", "H -0.051 -0.084 -3.044", "H -0.197 -3.597 -1.977", "H -0.385 -0.325 1.965", "H 2.006 -0.362 -0.032", "H -0.770 0.849 3.004", "H -0.841 1.257 -1.201", "H 1.759 3.294 -0.883", "H -2.969 -0.706 -1.843", "H -0.536 -2.361 1.480", "H 2.108 -1.984 -0.114", "H -3.127 -0.873 -0.301", "H 2.730 0.834 1.468"], "saddle 2": ["O 1.222 -0.882 -1.409", "Sn 1.364 -0.721 0.737", "O -0.684 -1.559 0.756", "O 1.045 -0.682 2.957", "O 0.429 1.059 0.680", "Sn -1.880 1.504 -1.361", "O -3.571 1.695 -2.395", "O -0.342 0.809 -2.472", "F -1.320 3.379 -1.860", "F -2.224 -0.500 -0.981", "O -2.129 1.946 0.560", "O 3.197 0.107 0.782", "O 2.010 -2.606 0.940", "H 0.578 -0.211 -1.862", "H -1.320 -1.155 0.089", "H 1.694 -1.191 3.476", "H -1.127 -1.528 1.621", "H 1.031 -1.768 -1.761", "H 1.071 1.783 0.597", "H -1.275 1.679 0.967", "H 1.270 -3.233 0.920", "H 1.010 0.207 3.354", "H 3.888 -0.572 0.838", "H 0.176 1.547 -2.835", "H -4.112 0.891 -2.336"], "the products' complex": ["O 1.548 -1.156 -0.968", "Sn 2.117 -0.366 0.797", "O 3.064 -1.331 2.262", "O 0.425 -1.550 1.502", "O 3.677 0.618 -0.035", "Sn -2.372 0.097 -0.932", "O -0.458 0.129 -1.959", "O -1.530 1.235 0.728", "F -3.084 -1.115 -2.365", "F -4.133 0.162 0.028", "O -2.693 1.808 -1.935", "O 0.974 1.218 1.297", "O -1.706 -1.490 0.138", "H -1.790 2.172 0.715", "H 3.998 -1.064 2.294", "H -0.445 -1.502 0.947", "H -0.129 1.012 -2.198", "H -0.522 1.215 0.915", "H 4.289 0.951 0.641", "H -3.611 2.100 -1.816", "H 2.261 -1.083 -1.624", "H 0.326 -0.390 -1.560", "H 1.402 2.056 1.056", "H 0.185 -1.410 2.433", "H -1.794 -2.318 -0.361"], "saddle 3": ["O -0.338 2.338 0.250", "Sn -0.916 1.057 1.642", "O 0.486 -0.148 2.455", "O -1.222 2.308 3.186", "O -0.652 -0.565 -0.090", "Sn 1.267 -0.966 -1.207", "O 2.183 -1.017 0.765", "O 0.228 -0.863 -2.953", "F 0.804 -2.884 -0.888", "F 3.047 -1.473 -1.952", "O 1.540 1.030 -1.214", "O -2.784 0.390 1.732", "O -2.036 -0.007 -1.989", "H 0.333 1.905 -0.342", "H 0.821 0.209 3.294", "H -0.505 2.959 3.259", "H 1.552 -0.684 1.507", "H -1.288 -0.257 -2.619", "H -0.971 -1.420 0.255", "H 2.376 1.270 -0.782", "H -1.426 -0.256 -0.958", "H 0.134 -1.738 -3.364", "H -2.987 -0.256 1.036", "H 2.515 -1.889 1.037", "H -2.160 0.955 -2.063"], "intermediate 2": ["O -0.014 -1.159 -2.718", "Sn -0.686 -1.618 -0.881", "O -0.636 -3.615 -0.726", "O -1.110 -1.260 1.187", "O -0.397 0.861 -0.716", "Sn 0.933 2.015 0.961", "O 2.308 0.615 0.404", "O 0.195 0.591 2.240", "F 2.120 2.931 2.282", "F 1.546 3.153 -0.584", "O -0.717 3.137 1.215", "O 1.337 -1.610 -0.166", "O -2.616 -1.173 -1.217", "H 0.890 -1.489 -2.850", "H -1.493 -4.005 -0.962", "H -0.567 -0.475 1.645", "H 1.763 -0.674 0.065", "H -0.361 0.992 2.927", "H -0.059 1.076 -1.608", "H -1.297 1.239 -0.688", "H -0.645 3.967 0.716", "H -2.053 -1.094 1.360", "H 1.486 -2.188 0.603", "H -2.798 -1.154 -2.171", "H 2.870 0.939 -0.318"], "saddle 4": ["O -0.157 -1.500 -2.785", "Sn -0.815 -1.531 -0.883", "O -0.904 -3.484 -0.412", "O -1.190 -1.116 1.202", "O -0.484 0.713 -0.911", "Sn 0.972 2.066 1.076", "O 2.350 0.764 0.375", "O 0.280 0.600 2.325", "F 1.870 3.106 2.502", "F 1.532 3.394 -0.328", "O -0.942 2.658 0.908", "O 1.266 -1.489 -0.217", "O -2.769 -1.246 -1.272", "H 0.790 -1.707 -2.829", "H -0.732 -4.031 -1.196", "H -0.588 -0.405 1.671", "H 1.710 -0.591 0.002", "H 1.008 0.114 2.744", "H -0.315 1.068 -1.802", "H -1.155 1.299 -0.489", "H -0.998 3.504 0.434", "H -2.115 -0.870 1.374", "H 1.452 -2.088 0.526", "H -2.930 -0.369 -1.656", "H 2.863 1.141 -0.359"]}, "run_times": ["search by a learned potential (OrbMol-v2) plus a model of solvation (25 atoms): 520 s on 32 vCPUs (AMD EPYC).", "convergence of saddles, with the descents to their ends, by B3LYP-D4 in C-PCM water, in PySCF, 6 runs (25 atoms): 544 to 1,949 s each on 16 vCPUs (AMD EPYC, Intel Xeon).", "relaxation of the lowest candidates by B3LYP-D4 in C-PCM water, in PySCF, 6 runs (25 atoms): 297 to 801 s each on 16 vCPUs (AMD EPYC, Intel Xeon).", "search by a learned potential (OrbMol-v2) plus a model of solvation, 5 runs (11 to 25 atoms): 125 to 1,691 s each on 16 vCPUs (AMD EPYC).", "vibrations by B3LYP-D4 in C-PCM water, in PySCF, 8 runs (25 atoms): 477 to 718 s each on 32 vCPUs (AMD EPYC, Intel Xeon).", "def2-TZVPD single points in PySCF, in four functionals in SMD water, and in ωB97M-V also in C-PCM and a vacuum, 12 runs (25 atoms): 605 to 1,015 s each on 8 vCPUs (AMD EPYC, Intel Xeon).", "relaxation of the lowest candidates by B3LYP-D4 in C-PCM water, in PySCF (14 atoms): 300 s on 8 vCPUs (AMD EPYC).", "vibrations by B3LYP-D4 in C-PCM water, in PySCF (14 atoms): 251 s on 16 vCPUs (AMD EPYC).", "relaxation of the lowest candidates by B3LYP-D4 in C-PCM water, in PySCF, 8 runs (2 to 11 atoms): 12 to 129 s each on 4 vCPUs (AMD EPYC, Intel Xeon).", "vibrations by B3LYP-D4 in C-PCM water, in PySCF, 5 runs (2 to 11 atoms): 7 to 149 s each on 4 vCPUs (AMD EPYC, Intel Xeon).", "def2-TZVPD single points in PySCF, in four functionals in SMD water, and in ωB97M-V also in C-PCM and a vacuum, 6 runs (2 to 14 atoms): 11 to 237 s each on 4 vCPUs (AMD EPYC, Intel Xeon).", "search by a learned potential (OrbMol-v2) plus a model of solvation, 3 runs (2 to 9 atoms): 11 to 190 s each on 4 vCPUs (AMD EPYC)."]}